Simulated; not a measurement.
{"formula": "LaAuO2", "space_group": "R-3m", "property": "band gap", "method": {"name": "HSE06, without phonons or spin–orbit coupling, but for the values that name the coupling", "program": "dft", "known_error": "In our tests on 150 semiconductors to which it gave 1 to 4 eV, HSE06 missed the measured gap by 0.3 eV on average, and was up to about 1 eV too narrow in ionic ones."}, "notes": ["The change that spin–orbit coupling makes to the gap is from HSE06 made self-consistent with it.", "In our tests on 16 gaps under 4 eV, HSE06 with the coupling was 0.2 eV narrower than measured on average, and it can be 1 eV narrower in an ionic crystal.", "Coordinates of k are in the reciprocal axes of the conventional cell."], "structure": {"cell": {"a": 3.882, "c": 17.834}, "sites": [["La", "3a", 0, 0, 0], ["Au", "3b", 0, 0, 0.5], ["O", "6c", 0, 0, 0.3878]], "relaxed_in": "r²SCAN", "starting_structure": "a calculated one from the Alexandria database"}, "values": {"band_gap_eV": 3.72, "gap_type": "indirect", "valence_top_at": "zone-boundary point k = (0, 0, 1.5)", "conduction_bottom_at": "zone-boundary point k = (0.5, 0, 0.5)", "least_direct_gap_eV": 3.82, "least_direct_gap_at": "zone-boundary point k = (0.5, 0, 0.5)", "band_gap_with_spin_orbit_eV": 3.44, "gap_type_with_spin_orbit": "indirect, but nearly direct", "least_direct_gap_with_spin_orbit_eV": 3.45}, "ground_state": {"method": "r²SCAN", "program": "dft", "energy_above_hull_meV_per_atom": 62, "band_gap_eV": 2.86, "band_gap_with_spin_orbit_eV": 2.58, "magnetic_order": "none"}, "run_times": {"this_property": ["HSE06 single point with band energies, 2 runs (4 atoms, bands at 2 k-points): 6 s (49 k-points) and 10 s (108 k-points) on 16 vCPUs (AMD EPYC).", "HSE06+SOC single point with band energies (4 atoms, 49 k-points, bands at 2 k-points): 28 s on 16 vCPUs (AMD EPYC).", "Together these used 12 vCPU-minutes."]}}